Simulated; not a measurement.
{"material": "amorphous SiO₂/largely crystalline HfO₂ with an oxide layer of 50% Sm and 50% Ti", "family": "dipole layers between amorphous silica and largely crystalline hafnia", "design": {"dopant": "Ti", "codopant": "Sm", "share": 50}, "added_cations_1e14_per_cm2": {"Sm": 3.63, "Ti": 3.63}, "method": "Learned potentials made this structure. NEP89 quenched the two films, and PET-MAD relaxed them, and then, with every mass set to 25 u, melted the middle of the stack at 5000 K, held it at 3200 K for 4.5 ps, cooled it to 1400 K in 9 ps and then to 100 K, and relaxed it. r²SCAN in our DFT code at 500 eV (PAW, Γ point, dipole correction) then relaxed it for up to 12 steps, towards 0.12 eV/Å. Atoms tagged 0 stayed where the potentials put them, and those tagged 2 moved as one body. The undoped stacks' and crystalline oxides' values were calculated beforehand in our DFT code, with the same PAW files. A threshold shift is the vacuum step of a blank, which is the same stack with a layer of HfO₂, less this stack's. The learned potential is poor for open 4f shells, so it melted Y in place of Sm, and only the DFT relaxation tells the two apart. There Sm is trivalent, with its 4f electrons held in the core, so their levels are left out of the gap.", "check_against_measurements": "This method missed its check: for six elements, differences between mean shifts were 0.32 V off, where 0.25 was allowed and predicting no change gives 0.44. That supports a large change's direction, and not its size. The other quantities are unchecked. No measured shift was compared for Sm. Measured with Ti alone, in other stacks: about +0.25 V for 1 nm of its oxide (Maeng et al., Applied Physics Letters 96, 082905, 2010).", "limits": "There is no silicon channel, gate metal or fixed charge, and the layer was put at the interface by hand. The potentials have no explicit long-range electrostatics. PET-MAD's energies favour large dipoles more than r²SCAN's do, so it probably exaggerates differences between layers. The slab's free faces can set its gap. The melt's height is fixed by an assumed volume for each oxide, which the added thickness mostly repeats.", "note": "This is one small glass. Its step scatters from glass to glass by 0.6 to 1.2 V, depending on the layer, so only the mean of many is a prediction. A state's shares are as our DFT code divides it among the atoms, and another division would give other shares.", "caution": "Some of these results are doubtful; see the notes after them.", "zero_of_the_shifts": "The blank only adds HfO₂ to HfO₂, which should shift nothing, yet its vacuum step lies 0.26 ± 0.05 V from that of the stack with no layer, for an unknown cause. So the zero of these shifts is unsure by about that much, and those from the blank were mostly more negative than the measured ones. This layer's mean shift is negative from the blank and positive from the stack with no layer, so the calculation doesn't show which way it moves a threshold.", "threshold_shift_of_all_cells_V": {"mean": -0.202, "standard_error": 0.065, "cells": 126, "mean_from_the_stack_with_no_layer": 0.062}, "r2SCAN": {"vacuum_step_hafnia_less_silica_eV": -1.963, "slab_gap_eV": 3.367, "highest_filled_state_shares": {"O": 0.94, "Si": 0.04, "Hf": 0.0, "Ti": 0.01, "Sm": 0.01}, "lowest_empty_state_shares": {"O": 0.23, "Si": 0.01, "Hf": 0.03, "Ti": 0.72, "Sm": 0.02}, "threshold_shift_V": 0.438, "largest_force_left_eV_per_angstrom": 0.394, "dopants": {"Sm": {"effective_coordination_number": 5.07, "oxygen_bond_angstrom": 2.316, "share_of_its_oxygens_on_Si": 0.39, "share_of_its_oxygens_on_Hf": 0.56}, "Ti": {"effective_coordination_number": 3.89, "oxygen_bond_angstrom": 1.822, "share_of_its_oxygens_on_Si": 0.6, "share_of_its_oxygens_on_Hf": 0.27}}, "Si_O_Si_bridges": 40, "oxygens_on_one_Si": 16, "O_O_bonds": 0}, "structure_from_the_learned_potentials": {"cell_angstrom": [10.5, 10.5, 29.0], "elements": "O Si Si O O O Si O O O O Si O Si Si O Si Si O O O Si Si O O O O O O O O O Si O O O Si Si O O O Si O O O O Si O Si O Si O O O O Si O O Si Si O O Si Si O O Si O Si O O O Hf O O Hf O O Hf O O O Hf Hf Hf O O Hf O O Hf O O Hf O O O Hf O O O O O O Hf Hf O O O O O O O O O O O Hf Hf O O O O O O Hf Hf O O Hf O O Hf Hf Hf O O O O Hf O Hf Hf Hf Ti Ti O O Ti O Sm O O O O Ti Sm O O O O O O Sm Sm O", "tags": "1101111001111010111110111011011110010100000000110000011001111100100100001221221122211221221112221111111221112112122212211121221222112222211112211111111111111111111111", "positions_angstrom": [[1.691, 3.002, 9.784], [1.982, 8.437, 9.375], [0.545, 3.571, 8.788], [0.528, 3.055, 12.252], [10.072, 4.251, 9.885], [8.637, 4.887, 11.931], [3.41, 5.176, 13.281], [4.433, 6.752, 5.201], [5.133, 9.379, 5.697], [9.908, 0.064, 10.68], [4.84, 5.444, 9.428], [7.0, 9.205, 11.4], [6.717, 0.359, 15.036], [8.955, 9.348, 6.837], [3.504, 0.341, 10.902], [5.259, 4.156, 5.257], [10.44, 9.191, 11.499], [7.993, 0.403, 13.982], [2.191, 1.15, 14.456], [4.654, 1.233, 10.126], [6.573, 7.834, 12.198], [8.358, 6.497, 8.091], [1.69, 2.116, 15.666], [4.224, 6.532, 12.712], [2.875, 4.183, 12.064], [4.256, 7.725, 7.638], [8.756, 6.393, 9.656], [9.504, 8.214, 12.354], [6.817, 6.023, 8.014], [4.317, 4.5, 14.402], [8.102, 8.991, 10.195], [7.426, 10.319, 12.518], [5.858, 0.397, 9.414], [9.848, 2.943, 7.813], [9.446, 10.3, 8.051], [3.823, 10.025, 12.292], [4.066, 5.213, 5.635], [1.931, 2.993, 11.422], [5.896, 3.523, 7.667], [5.955, 1.586, 5.741], [10.474, 4.151, 5.524], [6.244, 3.152, 6.121], [1.408, 8.662, 7.874], [2.59, 8.597, 5.633], [10.284, 9.016, 5.912], [8.441, 7.936, 7.411], [5.469, 7.335, 13.37], [9.321, 4.887, 14.381], [6.064, 0.06, 6.355], [7.864, 3.404, 5.934], [1.165, 8.214, 6.341], [2.559, 4.74, 5.187], [1.379, 4.453, 7.69], [7.44, 0.869, 9.472], [2.554, 1.498, 11.571], [1.242, 4.994, 6.138], [0.971, 6.608, 6.17], [2.694, 6.942, 9.376], [8.668, 4.891, 10.336], [8.758, 10.364, 9.55], [5.755, 9.592, 10.416], [7.274, 4.206, 9.779], [9.262, 3.897, 6.599], [3.867, 6.323, 8.428], [2.847, 9.759, 9.847], [5.434, 0.229, 7.855], [4.122, 8.143, 6.04], [0.752, 8.301, 10.406], [6.134, 4.733, 8.728], [9.126, 5.378, 7.241], [7.634, 10.082, 6.198], [3.843, 5.244, 7.234], [3.917, 2.306, 18.252], [5.557, 7.66, 21.996], [5.556, 10.383, 21.803], [0.175, 2.238, 18.485], [9.056, 7.659, 21.995], [7.308, 5.173, 23.758], [0.453, 7.578, 18.644], [8.954, 3.532, 18.02], [9.059, 10.383, 21.803], [0.306, 2.733, 23.808], [9.056, 3.88, 23.384], [9.033, 4.832, 19.78], [7.288, 2.336, 18.551], [3.805, 5.174, 23.758], [9.054, 2.409, 21.995], [3.776, 7.613, 18.368], [3.806, 7.982, 23.81], [7.306, 2.732, 23.813], [9.0, 10.073, 19.645], [7.248, 3.708, 19.985], [7.356, 6.24, 20.001], [9.058, 9.13, 23.386], [0.307, 7.982, 23.809], [0.307, 10.424, 23.76], [7.164, 8.376, 16.297], [1.863, 4.804, 19.64], [5.575, 6.522, 18.113], [5.641, 1.163, 18.11], [7.652, 5.739, 16.632], [7.214, 8.988, 19.364], [0.306, 8.994, 20.052], [0.305, 5.174, 23.758], [2.057, 3.88, 23.384], [7.608, 7.283, 17.962], [3.992, 6.353, 20.129], [2.113, 6.406, 18.44], [7.306, 10.422, 23.76], [3.964, 1.062, 20.107], [5.681, 3.724, 17.87], [9.058, 5.133, 21.8], [3.69, 3.855, 19.507], [2.057, 10.382, 21.803], [5.557, 5.134, 21.802], [5.557, 2.409, 21.997], [7.267, 0.985, 20.145], [5.557, 3.88, 23.385], [7.306, 6.545, 22.284], [0.629, 1.228, 16.58], [4.926, 9.244, 17.513], [0.314, 6.213, 20.227], [2.057, 2.408, 21.995], [0.627, 3.237, 15.05], [3.806, 2.733, 23.811], [3.806, 1.293, 22.286], [5.56, 5.06, 19.63], [7.307, 7.981, 23.812], [2.056, 5.133, 21.801], [2.057, 9.129, 23.385], [0.185, 3.62, 20.108], [3.82, 9.036, 19.851], [0.306, 6.544, 22.283], [5.557, 9.13, 23.386], [0.305, 1.294, 22.285], [2.056, 7.66, 21.993], [3.806, 10.424, 23.761], [9.399, 8.794, 17.9], [0.188, 0.955, 20.123], [2.07, 10.238, 19.711], [1.081, 4.013, 17.844], [7.306, 1.294, 22.286], [3.806, 6.545, 22.284], [5.523, 10.182, 19.578], [5.852, 9.411, 15.852], [2.141, 7.117, 15.365], [9.157, 9.988, 14.619], [8.643, 1.928, 13.781], [9.853, 3.316, 13.596], [8.923, 1.022, 18.212], [8.451, 6.574, 13.214], [0.526, 7.094, 16.286], [3.653, 6.84, 16.316], [5.052, 8.557, 14.378], [6.448, 6.348, 14.197], [2.436, 10.154, 13.492], [5.537, 5.335, 16.028], [1.006, 9.87, 12.528], [2.008, 8.9, 14.856], [2.095, 5.912, 14.018], [1.932, 8.964, 18.028], [2.095, 1.428, 18.612], [9.383, 6.236, 18.303], [0.056, 9.62, 16.093], [9.886, 4.974, 16.479], [3.035, 2.562, 16.462]]}, "structure_after_r2SCAN": {"cell_angstrom": [10.5, 10.5, 29.0], "elements": "O Si Si O O O Si O O O O Si O Si Si O Si Si O O O Si Si O O O O O O O O O Si O O O Si Si O O O Si O O O O Si O Si O Si O O O O Si O O Si Si O O Si Si O O Si O Si O O O Hf O O Hf O O Hf O O O Hf Hf Hf O O Hf O O Hf O O Hf O O O Hf O O O O O O Hf Hf O O O O O O O O O O O Hf Hf O O O O O O Hf Hf O O Hf O O Hf Hf Hf O O O O Hf O Hf Hf Hf Ti Ti O O Ti O Sm O O O O Ti Sm O O O O O O Sm Sm O", "tags": "1101111001111010111110111011011110010100000000110000011001111100100100001221221122211221221112221111111221112112122212211121221222112222211112211111111111111111111111", "positions_angstrom": [[1.628, 2.742, 9.645], [1.981, 8.366, 9.344], [0.545, 3.571, 8.788], [0.456, 2.671, 12.058], [10.123, 4.264, 9.926], [8.514, 5.025, 11.868], [3.36, 4.83, 13.047], [4.433, 6.752, 5.201], [5.133, 9.379, 5.697], [9.894, -0.076, 10.736], [4.844, 5.448, 9.432], [6.98, 8.914, 11.288], [6.708, -0.135, 15.064], [8.955, 9.348, 6.837], [3.543, 0.15, 10.859], [5.259, 4.156, 5.257], [10.422, 9.019, 11.498], [7.947, -0.128, 13.961], [2.54, 0.639, 14.378], [4.732, 1.075, 10.209], [6.525, 7.539, 12.062], [8.358, 6.497, 8.091], [1.947, 1.588, 15.546], [4.168, 6.204, 12.552], [2.762, 3.953, 11.808], [4.256, 7.725, 7.638], [8.817, 6.406, 9.617], [9.477, 7.994, 12.262], [6.817, 6.023, 8.014], [4.241, 4.016, 14.087], [8.128, 8.854, 10.115], [7.332, 9.986, 12.477], [5.89, 0.263, 9.411], [9.848, 2.943, 7.813], [9.446, 10.3, 8.051], [3.844, 9.7, 12.17], [4.066, 5.213, 5.635], [1.874, 2.701, 11.257], [5.896, 3.523, 7.667], [5.955, 1.586, 5.741], [10.474, 4.151, 5.524], [6.244, 3.152, 6.121], [1.408, 8.662, 7.874], [2.59, 8.597, 5.633], [10.284, 9.016, 5.912], [8.441, 7.936, 7.411], [5.449, 6.966, 13.191], [9.415, 4.182, 14.155], [6.064, 0.06, 6.355], [7.864, 3.404, 5.934], [1.165, 8.214, 6.341], [2.559, 4.74, 5.187], [1.379, 4.453, 7.69], [7.452, 0.76, 9.53], [2.562, 1.266, 11.502], [1.242, 4.994, 6.138], [0.971, 6.608, 6.17], [2.666, 6.874, 9.354], [8.687, 4.93, 10.31], [8.774, 10.268, 9.561], [5.769, 9.363, 10.281], [7.32, 4.206, 9.726], [9.262, 3.897, 6.599], [3.867, 6.323, 8.428], [2.892, 9.655, 9.753], [5.434, 0.229, 7.855], [4.122, 8.143, 6.04], [0.786, 8.215, 10.398], [6.134, 4.733, 8.728], [9.126, 5.378, 7.241], [7.634, 10.082, 6.198], [3.843, 5.244, 7.234], [4.094, 1.543, 18.13], [5.705, 6.848, 21.817], [5.704, 9.571, 21.624], [0.353, 1.493, 18.336], [9.204, 6.847, 21.816], [7.456, 4.361, 23.578], [0.567, 6.826, 18.472], [9.106, 2.774, 17.853], [9.207, 9.571, 21.624], [0.454, 1.921, 23.628], [9.204, 3.068, 23.205], [9.175, 4.056, 19.605], [7.452, 1.568, 18.372], [3.954, 4.362, 23.579], [9.202, 1.597, 21.816], [3.896, 6.846, 18.219], [3.954, 7.17, 23.63], [7.454, 1.92, 23.634], [9.13, 9.305, 19.475], [7.413, 2.916, 19.827], [7.48, 5.451, 19.819], [9.206, 8.318, 23.207], [0.455, 7.17, 23.63], [0.455, 9.612, 23.581], [7.205, 7.775, 16.163], [2.032, 4.068, 19.468], [5.704, 5.764, 17.932], [5.806, 0.391, 17.938], [7.827, 5.168, 16.291], [7.33, 8.216, 19.216], [0.442, 8.228, 19.882], [0.453, 4.362, 23.579], [2.205, 3.068, 23.205], [7.717, 6.568, 17.763], [4.091, 5.533, 19.939], [2.227, 5.644, 18.217], [7.454, 9.61, 23.581], [4.102, 0.272, 19.931], [5.871, 2.959, 17.749], [9.206, 4.321, 21.621], [3.844, 3.069, 19.369], [2.205, 9.57, 21.624], [5.705, 4.322, 21.622], [5.705, 1.597, 21.818], [7.447, 0.205, 19.952], [5.705, 3.068, 23.205], [7.454, 5.733, 22.105], [0.805, 0.712, 16.36], [5.006, 8.531, 17.449], [0.468, 5.443, 20.04], [2.205, 1.596, 21.816], [0.925, 2.697, 14.872], [3.955, 1.921, 23.631], [3.954, 0.481, 22.107], [5.716, 4.28, 19.449], [7.455, 7.17, 23.632], [2.204, 4.322, 21.622], [2.205, 8.318, 23.206], [0.347, 2.859, 19.94], [3.95, 8.23, 19.736], [0.454, 5.732, 22.104], [5.705, 8.318, 23.207], [0.453, 0.482, 22.106], [2.204, 6.848, 21.814], [3.954, 9.612, 23.582], [9.466, 8.019, 17.783], [0.346, 0.185, 19.946], [2.221, 9.45, 19.536], [1.268, 3.255, 17.703], [7.454, 0.482, 22.107], [3.954, 5.733, 22.104], [5.65, 9.389, 19.404], [5.886, 8.846, 15.786], [2.219, 6.611, 15.272], [9.006, 9.286, 14.541], [8.731, 1.325, 13.878], [10.032, 2.622, 13.584], [9.134, 0.217, 17.98], [8.567, 6.357, 13.472], [0.575, 6.484, 16.14], [3.765, 6.23, 16.139], [5.032, 8.155, 14.26], [6.366, 5.936, 14.027], [2.537, 9.635, 13.428], [5.594, 4.63, 15.74], [0.98, 9.64, 12.606], [2.054, 8.379, 14.784], [2.063, 5.513, 13.861], [2.075, 8.201, 17.877], [2.261, 0.616, 18.392], [9.47, 5.492, 18.162], [0.042, 9.096, 15.998], [10.095, 4.293, 16.288], [3.274, 2.03, 16.368]]}, "notes_on_the_results": {"known_limit": "Where our DFT code holds a lanthanide's 4f shell in the core, it uses pslibrary's PAW files with an added f projector. That projector was set by agreement with VASP, so a repeat in VASP isn't wholly independent. "}, "run_times": ["melt and quench of 2 cells with the learned potential PET-MAD, 64 runs (166 atoms): 2,433 to 7,972 s each on 4 vCPUs (AMD EPYC, Intel Xeon).", "r²SCAN relaxation in our DFT code, 128 runs (166 atoms): 126 to 1,040 s each on 16 vCPUs (AMD EPYC, Intel Xeon).", "HSE06 single point in our DFT code, 4 runs (166 atoms): 474 to 921 s each on 16 vCPUs (AMD EPYC)."]}